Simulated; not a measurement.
{"formula": "Ce3Ru2Au2Si4", "space_group": "Immm", "property": "Bader charges", "method": {"name": "r²SCAN, with Bader's analysis of the density", "program": "our DFT code", "known_error": "In our tests on over 100 crystals, our DFT code's and VASP's mean charges of an element differed by 0.01 e in the median, and by about 0.3 e at most, in perchlorates, where our DFT code's match a calculation with all the electrons."}, "notes": ["Sites are numbered by element in the order of the structure's list, and are given only where an element's atoms differ by 0.05 e or more.", "A Bader charge is not an oxidation state: in a salt it's usually smaller, and in an alloy it also counts how the atoms share the space.", "Our own script averages the atoms' charges, and gives any maximum of the density on a bond between two like atoms of a non-metal or metalloid to those atoms.", "The values leave out spin–orbit coupling.", "The remaining notes are on the crystal's structure and ground state.", "r²SCAN leaves the 4f electron of trivalent Ce at the Fermi level, which can make an insulator a metal. A partly filled 4f shell has several states in r²SCAN, and a calculation can end in one that is up to 0.1 eV per atom above the lowest.", "r²SCAN can give a metal moments that are too large, or that the real one lacks, and can choose the wrong order."], "caution": "Some of these results are doubtful; see the notes after them.", "structure": {"cell": {"a": 4.236, "b": 4.268, "c": 24.302}, "sites": [["Ce", "2a", 0, 0, 0], ["Ce", "4j", 0.5, 0, 0.3473], ["Ru", "4i", 0, 0, 0.2494], ["Au", "4j", 0.5, 0, 0.1006], ["Si", "4i", 0, 0, 0.4511], ["Si", "4j", 0.5, 0, 0.2046]], "relaxed_in": "r²SCAN", "starting_structure": "a calculated one from the Open Quantum Materials Database"}, "values": {"mean_charges_e": null}, "ground_state": {"method": "r²SCAN", "program": "our DFT code", "energy_above_hull_meV_per_atom": 0, "magnetic_order": "antiferromagnetic", "kind_of_order_is_decided_in_this_method": false}, "notes_on_the_results": {"notes": ["A run for this analysis departs from the ground state's: a moment differs by 1.90 μB. So one of the two isn't converged, or they are in different states. For that reason its figures, which follow, don't count as the crystal's values.", "Bader charges, in e, as each element's mean: Ce +1.59, Ru −1.01, Au −1.41 and Si +0.02.", "Where an element's atoms differ, their charges by site are: Ce1 +1.56, Ce2 +1.61, Si1 −0.37 and Si2 +0.40.", "The atoms' regions have mean volumes, in Å³, of: Ce 20.4, Ru 19.1, Au 26.7 and Si 16.7.", "The remaining notes are on the crystal's structure and ground state.", "The magnetic order is undecided, since the lowest states are too close to rank with confidence.", "Spin–orbit coupling takes the ground state's density of states at the Fermi level from 0.57 to 0.41 per eV per atom. So large a change may come from a sharp peak, and is then unreliable."]}, "run_times": {"this_property": ["Our DFT code, r²SCAN single point with Bader charges, with its SCF unconverged (22 atoms, 225 k-points, spin-polarised): 6.4 min on 16 vCPUs (AMD EPYC).", "Our DFT code, r²SCAN single point with Bader charges (22 atoms, 225 k-points, spin-polarised): 17 min on 16 vCPUs (AMD EPYC).", "Together these used 6.3 vCPU-hours."]}}